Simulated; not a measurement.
{"property": "migration barrier of a dopant or an impurity", "host": "Ni", "host_structure": "fcc", "guest": "W", "defect": "W on a site of Ni, paired with a vacancy of Ni", "definition": "The highest point of the lowest path that was found on which the guest can travel without end in at least one direction, counted from the defect's lowest form (a form is a relaxed local minimum). As for diffusion in equilibrium, the path needn't pass through that form, though a guest that starts there has to get out of it first. Only paths on which the vacancy stays within 3.5 Å of the guest's site count, so the path has any way that the vacancy needs round the guest as well as their exchange. It leaves out the energy to form the vacancy.", "method": "Plane-wave PAW DFT in our DFT code, on the host's r²SCAN lattice, with the supercell fixed and all atoms free. Forms were relaxed from many starts and joined by climbing-image elastic bands, in r²SCAN at 420 eV, in 108 sites with 2×2×2 k-points. In all it took 13 relaxations and 7 bands in r²SCAN. r²SCAN's barrier is from single points on the deciding structures, at 520 eV with 5×5×5 k-points. The moments were free, from one start in which none was reversed. There is no zero-point, thermal, spin–orbit or added dispersion term.", "known_errors": "r²SCAN missed 10 measured activation energies of solutes in Cu and Al by 0.23 eV on average (at worst 0.56 too low). No other host was checked. The search can miss a lower form or path. A second one, with other random starts and twice the effort, moved 3 of 97 barriers by over 0.1 eV. VASP, on the same structures, came within 0.02 eV of 18 r²SCAN barriers of closed-shell defects in hosts with a gap, on average, and 0.11 at worst.", "migration_barrier_eV": {"r2SCAN": 1.41}, "r2SCAN_barrier_is_for_travel": "in all three dimensions", "highest_hop_in_which_the_guest_moves": {"top_over_the_lowest_form_eV": {"r2SCAN": 1.41}, "top_over_its_own_lower_end_in_r2SCAN_as_relaxed_eV": 1.29}, "diffusion_by_thermal_vacancies": {"about": "The activation energy is the formation energy, less the binding (positive if they attract), plus the migration barrier, all in r²SCAN.", "r2SCAN_vacancy_formation_eV": 1.52, "r2SCAN_binding_of_the_lowest_pair_eV": 0.07, "r2SCAN_activation_energy_eV": 2.85}, "directions": {"about": "These are r²SCAN's as relaxed, and those by extent count from form A. Directions and planes are in the conventional cell, and stand for their equivalents, which together may span more dimensions than one path does. All but the lowest had a lighter search, and so are upper bounds.", "r2SCAN_barriers_by_extent_of_travel_eV": {"in all three dimensions": 1.3}}, "path": {"about": "Structures and energies here are r²SCAN's as relaxed, before the final single points, and energies count from form A. A letter stands for all of a form's copies by symmetry, and a hop may be taken either way. Up to five of the lowest forms are listed, with those on the path. Other atoms than those named may lie well off their sites.", "forms": {"A": {"r2SCAN_energy_eV": 0.0, "is": "W on a site of Ni, with a site of Ni empty 3.5 Å from its own. Nearest to the guest are 12 Ni at 2.48 to 2.50 Å."}, "B": {"r2SCAN_energy_eV": 0.0, "is": "W on a site of Ni, with a site of Ni empty 2.5 Å from its own. Nearest to the guest are 11 Ni at 2.44 to 2.53 Å."}}, "hops": [{"hop": 1, "between": ["B", "A"], "largest_moves": "Ni by 2.4 Å", "r2SCAN_energies_along_it_eV": [0.0, 0.26, 0.9, 1.09, 0.87, 0.24, 0.0]}, {"hop": 2, "between": ["B", "B"], "largest_moves": "W by 2.3 Å", "r2SCAN_energies_along_it_eV": [0.0, 0.26, 0.99, 1.3, 0.93, 0.25, 0.0], "is_the_highest": true}], "a_sequence_of_hops_that_repeats": [1, 2, 1], "at_the_highest_saddle": "Nearest to the guest are 4 Ni at 2.31 Å and 4 Ni at 2.67 Å."}, "r2SCAN_as_relaxed_by_sites_in_the_supercell_eV": {"108": 1.3}, "structures": {"about": "The cells are the host's r²SCAN ones. The atoms are those within 4.5 Å of the guest, in Å from it, as r²SCAN relaxed them. The saddle needn't lie beside the lowest form.", "space_group": "Fm-3m (225)", "conventional_cell_ang": [[3.478, 0.0, 0.0], [0.0, 3.478, 0.0], [0.0, 0.0, 3.478]], "supercell_ang": [[0.0, -10.433, 0.0], [-10.433, 0.0, 0.0], [0.0, 0.0, -10.433]], "lowest_form": ["W 0.00 0.00 0.00", "Ni -1.78 0.00 -1.73", "Ni -1.78 -1.73 0.00", "Ni -1.78 1.73 0.00", "Ni -1.78 0.00 1.73", "Ni 0.01 1.76 -1.76", "Ni 0.01 -1.76 -1.76", "Ni 0.01 1.76 1.76", "Ni 0.01 -1.76 1.76", "Ni 1.77 -1.76 0.00", "Ni 1.77 0.00 -1.76", "Ni 1.77 1.76 0.00", "Ni 1.77 0.00 1.76", "Ni 0.01 -3.48 0.00", "Ni 0.01 0.00 -3.48", "Ni 0.01 0.00 3.48", "Ni 0.01 3.48 0.00", "Ni 3.52 0.00 0.00", "Ni -3.47 -1.72 -1.72", "Ni -3.47 1.72 -1.72", "Ni -3.47 -1.72 1.72", "Ni -3.47 1.72 1.72", "Ni -1.73 -1.74 -3.48", "Ni -1.73 3.48 -1.74", "Ni -1.73 -3.48 -1.74", "Ni -1.73 1.74 -3.48", "Ni -1.73 -1.74 3.48", "Ni -1.73 -3.48 1.74", "Ni -1.73 3.48 1.74", "Ni -1.73 1.74 3.48", "Ni 1.76 -3.48 -1.74", "Ni 1.76 -1.74 -3.48", "Ni 1.76 1.74 -3.48", "Ni 1.76 3.48 -1.74", "Ni 1.76 -3.48 1.74", "Ni 1.76 -1.74 3.48", "Ni 1.76 1.74 3.48", "Ni 1.76 3.48 1.74", "Ni 3.50 -1.74 -1.74", "Ni 3.50 -1.74 1.74", "Ni 3.50 1.74 1.74", "Ni 3.50 1.74 -1.74"], "highest_saddle": ["W 0.00 0.00 0.00", "Ni -0.91 -0.91 1.92", "Ni 0.91 0.91 1.92", "Ni -0.91 -0.91 -1.92", "Ni 0.91 0.91 -1.92", "Ni 0.83 2.54 0.00", "Ni 2.54 0.83 0.00", "Ni -2.54 -0.83 0.00", "Ni -0.83 -2.54 0.00", "Ni -0.86 2.57 1.72", "Ni 2.57 -0.86 1.72", "Ni -2.57 0.86 1.72", "Ni 0.86 -2.57 1.72", "Ni -0.86 2.57 -1.72", "Ni 2.57 -0.86 -1.72", "Ni -2.57 0.86 -1.72", "Ni 0.86 -2.57 -1.72", "Ni -2.57 2.57 0.00", "Ni 2.57 -2.57 0.00", "Ni -0.89 0.89 3.53", "Ni 0.89 -0.89 3.53", "Ni -0.89 0.89 -3.53", "Ni 0.89 -0.89 -3.53", "Ni 2.61 2.61 1.75", "Ni 2.61 2.61 -1.75", "Ni -2.61 -2.61 1.75", "Ni -2.61 -2.61 -1.75", "Ni -0.87 4.33 0.00", "Ni 4.33 -0.87 0.00", "Ni -4.33 0.87 0.00", "Ni 0.87 -4.33 0.00", "Ni 0.87 2.66 3.52", "Ni 2.66 0.87 3.52", "Ni -2.66 -0.88 3.52", "Ni -0.88 -2.66 3.52", "Ni 0.87 2.66 -3.52", "Ni 2.66 0.87 -3.52", "Ni -2.66 -0.88 -3.52", "Ni -0.88 -2.66 -3.52"]}, "warnings_in_any_run_including_those_set_aside": {"cutoff_below_recommended": "The cutoff of 420 eV is below the recommended 500 eV.", "neb_electronic_states": "The barrier may be based on energies from two different electronic states."}, "run_times": ["a stretch of the search, which is many r²SCAN relaxations and elastic bands, in our DFT code (107 atoms): 5,910 s on 32 vCPUs (AMD EPYC).", "r²SCAN single point, at the higher cutoff and on the finer mesh, in our DFT code, 3 runs (107 atoms): 182 to 219 s each on 16 vCPUs (AMD EPYC).", "r²SCAN single point, at the higher cutoff and on the finer mesh, in our DFT code, 6 runs (107 atoms): 819 to 1,551 s each on 32 vCPUs (AMD EPYC, Intel Xeon).", "r²SCAN relaxation and single point of a cell without the pair, in our DFT code, 3 runs (107 to 108 atoms): 285 to 460 s each on 16 vCPUs (AMD EPYC).", "r²SCAN relaxation and single point of a cell without the pair, in our DFT code, 6 runs (107 to 108 atoms): 862 to 1,675 s each on 32 vCPUs (AMD EPYC, Intel Xeon)."]}